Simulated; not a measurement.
{"formula": "Ca4PdSn", "space_group": "C2/c", "property": "relaxed structure and formation energy", "method": {"name": "r²SCAN", "program": "dft", "known_error": "On alloys and other crystals with few anions or none in our tests, it missed measured formation enthalpies by 0.05 eV per atom and volumes by 1.5% on average. Its competing phases and elements may have used any of our builds. Put on one zero, their energies agreed within 0.13 meV per atom in nine of ten, but about one magnetic run in fifty ended in another state."}, "notes": ["A learned potential took the relaxation's first steps, and DFT finished it. No distortion of lower symmetry was looked for, except any that an order of spins or orbitals brings, so the crystal may be unstable against one.", "The values with spin–orbit coupling rest on a further run, with no atom moved and the spins started along c. All the others leave it out.", "The hull is built from a list of measured and predicted phases of these elements, in the same method. Most of those were relaxed by a learned potential and then loosely by DFT, which in a few left the potential's cell as it was.", "In our tests the cohesive energies of 22 transition metals missed by 0.4 eV per atom on average, and a compound carries its elements' errors in proportion.", "The states at the Fermi level are averaged over about 0.1 eV.", "A label such as Ca1 counts that element's sites, in the structure's order.", "The formation energy is relative to fcc Ca, fcc Pd (ferromagnetic in r²SCAN, unlike the real metal; the moments lower that metal by about 10 meV per Pd atom) and grey Sn.", "Our list of phases has no other structure of this formula, so none was compared.", "r²SCAN puts grey tin, the reference for Sn, about 0.1 eV per atom too far below white tin, the metal (against the real difference in Mehl et al., arXiv:2010.07168). So a metal's formation energy can be about 0.1 eV too high for each Sn atom, as our fit to measured intermetallics also finds, with a wide scatter. That changes its energy above the hull only where elemental Sn is a competing phase."], "caution": "Some of these results are doubtful; see the notes after them.", "values": {"formation_energy_eV_per_atom": -0.576, "energy_above_hull_meV_per_atom": 78, "cohesive_energy_eV_per_atom": 3.19, "band_gap_eV": 0.0, "states_at_fermi_level_per_eV_per_atom": 0.51, "unenhanced_sommerfeld_coefficient_mJ_per_K2_per_mol_of_atoms": 1.2, "density_g_per_cm3": 3.46, "volume_Å3_per_atom": 30.8, "magnetic_order": "ferromagnetic", "kind_of_order_is_decided_in_this_method": false, "net_moment_μB_per_formula_unit": 0.27, "formation_energy_with_spin_orbit_eV_per_atom": -0.575, "band_gap_with_spin_orbit_eV": 0.0, "states_at_fermi_level_with_spin_orbit_per_eV_per_atom": 0.51, "dimensions_of_bonding": 3, "is_polar": false, "nearest_neighbours_Å": {"Ca–Pd": 2.99, "Ca–Sn": 3.28}, "neighbours": {"Ca1": "2 Pd at 3.07 and 3.09 Å, 2 Sn at 3.28 and 3.29 Å and 8 Ca at 3.65 to 3.96 Å", "Ca2": "2 Pd at 2.99 and 3.07 Å, 2 Sn at 3.29 and 3.33 Å and 8 Ca at 3.59 to 3.96 Å", "Pd": "8 Ca (2 at 2.99, 4 at 3.07 and 2 at 3.09 Å) and 2 Pd at 3.11 Å", "Sn": "8 Ca (2 at 3.28, 4 at 3.29 and 2 at 3.33 Å)"}, "lowest_mixture_of_other_formulas": [{"formula": "Ca2Sn", "space_group": "Pnma", "share_of_atoms": 0.5, "formation_energy_eV_per_atom": -0.766, "structure_is_from": "the Materials Project"}, {"formula": "Ca7Pd3", "space_group": "Pnma", "share_of_atoms": 0.333, "formation_energy_eV_per_atom": -0.503, "structure_is_by_analogy": true}, {"formula": "Ca3Pd2", "space_group": "R-3", "share_of_atoms": 0.167, "formation_energy_eV_per_atom": -0.621, "structure_is_from": "the Materials Project"}], "energy_above_that_mixture_meV_per_atom": 78}, "structure": {"cell": {"a": 9.366, "b": 14.22, "c": 6.217, "beta": 116.79}, "sites": [["Ca", "8f", 0.1194, 0.1736, 0.077], ["Ca", "8f", 0.2078, 0.4368, 0.3106], ["Pd", "4e", 0, 0.0021, 0.25], ["Sn", "4e", 0, 0.6337, 0.25]], "relaxed_in": "r²SCAN", "before_relaxation": {"source": "a calculated one from the Alexandria database", "space_group": "C2/c", "cell": {"a": 9.331, "b": 14.201, "c": 6.092, "beta": 113.95}, "sites": [["Ca", "8f", 0.1186, 0.1721, 0.0707], ["Ca", "8f", 0.2066, 0.4337, 0.323], ["Pd", "4e", 0, 0.0019, 0.25], ["Sn", "4e", 0, 0.6344, 0.25]]}}, "notes_on_the_results": {"notes": ["The magnetic order is undecided, since a rougher run with opposed spins, which are slight within the atomic spheres, ended near or below parallel spins and wasn't followed up. DFT often gives a metal weak moments that the real one lacks, so this one's may not be real."]}, "run_times": {"relaxation_and_ground_state": ["The learned potential PET-MAD, first guess at the structure, which DFT may not use (12 atoms): 10 s on 4 vCPUs (AMD EPYC).", "r²SCAN single point, 2 runs (12 atoms): 17 s (90 k-points, light settings) and 27 s (24 k-points, spin-polarised) on 4 vCPUs (AMD EPYC).", "r²SCAN single point, 10 runs (12 atoms): from 9 s to 72 s (both of those: 90 k-points, spin-polarised, light settings) on 16 vCPUs, summing to 6.0 min.", "r²SCAN relaxation, 2 runs (12 atoms, 6 steps): 18 s (105 k-points) and 85 s (288 k-points, spin-polarised) on 16 vCPUs (AMD EPYC).", "r²SCAN single point with band energies (12 atoms, 288 k-points, bands at 188 k-points, spin-polarised): 68 s on 16 vCPUs (AMD EPYC).", "r²SCAN single point with density of states (12 atoms, 48 k-points, 384-point k-mesh for the density of states, spin-polarised): 26 s on 16 vCPUs (AMD EPYC).", "r²SCAN+SOC single point with density of states (12 atoms, 48 k-points, 384-point k-mesh for the density of states): 1.9 min on 16 vCPUs (AMD EPYC).", "Together these used 3.0 vCPU-hours."]}}